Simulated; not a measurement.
{"material": "amorphous Si₄₇Te₅₃", "nominal_atomic_percent": {"Si": 47.0, "Te": 53.0}, "how_its_cells_were_made": "A learned potential (a NEP) cooled 6 melts of about 100 atoms (starting temperature 1200 K) at 0.7 K/ps, under 0.3 GPa, and another, PET-MAD, annealed them. VASP, in r²SCAN+rVV10 without spin, then relaxed each glass's atoms and volume at 0 K. The melts were cooled under a load, which was chosen to bring six trial glasses near their measured densities. So fast a quench leaves more disorder than a real glass has, and the composition may really crystallise or unmix.", "cell": "Number 1 of 6. One cell's values scatter about the glass's.", "atoms_in_the_cell": {"Si": 47, "Te": 53}, "structure": {"method": "A learned potential's quench, last relaxed in r²SCAN+rVV10 by our DFT code.", "cubic_cell_side_angstrom": 14.744, "positions_angstrom": {"Si": [[11.05, 4.63, 6.58], [10.05, 8.2, 6.7], [4.06, 14.67, 5.01], [13.76, 10.22, 13.23], [10.26, 0.56, 8.11], [4.14, 12.86, 3.46], [4.09, 8.11, 2.95], [8.61, 5.25, 10.56], [9.85, 6.78, 3.14], [8.08, 13.47, 0.92], [10.03, 7.1, 13.85], [11.11, 0.22, 3.79], [11.82, 12.67, 0.71], [4.21, 14.0, 7.27], [12.04, 4.39, 12.2], [12.68, 5.07, 4.89], [13.21, 13.09, 6.1], [4.12, 14.07, 1.41], [3.47, 5.3, 1.17], [9.2, 6.04, 6.54], [14.55, 14.25, 4.48], [13.83, 3.03, 4.98], [2.18, 11.69, 4.02], [4.24, 1.61, 2.03], [1.63, 9.27, 11.43], [3.28, 10.3, 10.07], [0.42, 5.46, 11.0], [5.9, 13.34, 0.03], [3.06, 10.44, 7.7], [10.67, 2.32, 6.6], [13.26, 12.51, 13.63], [1.81, 0.71, 4.78], [0.5, 12.77, 2.78], [12.03, 5.31, 8.58], [11.19, 0.08, 1.47], [10.75, 4.18, 10.26], [1.63, 11.69, 6.35], [1.73, 13.95, 1.1], [5.75, 13.54, 10.66], [8.8, 11.82, 8.38], [5.88, 11.39, 2.85], [13.21, 1.22, 3.67], [3.53, 7.14, 9.07], [1.03, 3.9, 12.67], [12.14, 13.73, 8.15], [2.11, 7.04, 10.91], [4.43, 4.12, 11.02]], "Te": [[3.98, 6.16, 12.39], [1.66, 1.58, 2.22], [8.71, 7.55, 11.73], [8.33, 13.97, 7.14], [13.22, 6.59, 12.09], [13.13, 1.84, 7.08], [14.33, 6.72, 5.49], [1.71, 13.88, 7.69], [10.32, 4.6, 14.04], [14.07, 10.73, 6.49], [13.45, 11.12, 2.04], [3.61, 12.42, 11.34], [11.23, 11.44, 8.78], [11.66, 5.15, 2.56], [10.8, 8.8, 4.36], [1.58, 3.15, 5.49], [13.66, 2.47, 12.47], [2.8, 2.29, 11.8], [1.38, 9.64, 13.93], [4.46, 7.54, 0.51], [1.87, 9.27, 3.37], [9.61, 11.57, 0.07], [3.9, 4.67, 8.59], [3.53, 5.75, 3.69], [13.1, 1.69, 1.17], [13.71, 14.25, 10.06], [11.8, 13.65, 11.95], [8.53, 7.57, 1.09], [7.9, 5.73, 4.41], [7.48, 5.5, 8.31], [6.87, 3.57, 11.65], [1.08, 4.92, 0.33], [5.65, 10.85, 0.33], [0.71, 13.85, 13.55], [5.09, 3.43, 0.5], [14.09, 10.03, 10.71], [11.12, 12.65, 4.77], [5.31, 0.73, 9.02], [11.63, 7.83, 8.66], [5.37, 1.93, 4.25], [5.3, 8.77, 9.95], [9.44, 1.96, 4.43], [10.02, 1.7, 10.37], [11.9, 8.85, 14.55], [7.85, 12.13, 10.72], [9.09, 0.97, 0.41], [14.6, 5.03, 8.59], [2.76, 8.09, 6.85], [6.02, 0.17, 12.79], [7.75, 13.02, 3.4], [5.24, 11.69, 7.14], [6.12, 9.17, 4.03], [8.05, 9.6, 7.4]]}}, "density": {"method": "The volume that VASP's r²SCAN+rVV10 gave after the learned potential's quench.", "known_error": "It was about 4% under the measured density in 32 chalcogenide glasses and films.", "g_per_cm3": 4.19}, "thermal_conductivity": {"method": "Calculated by the harmonic theory of Allen and Feldman, in r²SCAN+rVV10 without spin, by our plane-wave PAW DFT code. That relaxed the cell's atoms again at its volume, to 0.003 eV/Å, and found its force constants by perturbation theory, at 300 eV and Γ. They were interpolated to 4×4×4 wavevectors, with the long-ranged forces of the Born charges. A mode's diffusivity sums its couplings to the others by the heat flux, and we gave that sum's delta function a Gaussian's standard deviation of 0.43 meV, which is four spacings of the lower half of the modes. The modes have Bose–Einstein statistics, and the structure is frozen at every temperature. Anharmonicity, the long free paths of sound waves, any electrons' heat and a film's interfaces are left out.", "known_error": "It usually reads low, and it failed its check on changes. For about 35 chalcogenide glasses and films at room temperature, it gave a median of about 0.75 of the measured value, and 0.6 to 1.15 for eight in ten. Most bulk selenides read about 0.7, as did Ge₂Sb₂Te₅, the best-measured film, while one laboratory's films and two Te-rich glasses mostly read high. It followed the changes among bulk Ge–Ga–Se glasses, but among like tellurides it did worse than assuming none. Other temperatures are unchecked, and many such glasses soften or crystallise below 600 K.", "at_300_k_w_per_m_k": 0.142, "along_x_y_and_z_at_300_k_w_per_m_k": [0.14, 0.132, 0.154], "by_temperature_w_per_m_k": {"100 K": 0.121, "150 K": 0.131, "200 K": 0.137, "250 K": 0.14, "300 K": 0.142, "400 K": 0.144, "500 K": 0.145, "600 K": 0.146}}, "dielectric_response": {"method": "Perturbation theory in r²SCAN+rVV10 by our DFT code, on one shifted k-point, with the ions' part from the harmonic modes at Γ. One soft mode can dominate that part in a cell.", "known_error": "These weren't checked against measurements, and defect levels in a quenched cell's gap can inflate them. In 99 chalcogenide cells the electronic constant was a median 6% above that of a method in VASP, and the static one 9%. In this cell, the program warned that the k-points may be too few for this response.", "electronic_dielectric_constant": 9.3, "static_dielectric_constant": 12.5, "mean_born_charges_e": {"Si": 1.2, "Te": -1.06}}, "run_times": ["r²SCAN+rVV10 relaxation, perturbation theory with a field and Allen–Feldman sums in our DFT code (100 atoms): 722 s on 16 vCPUs (AMD EPYC)."]}